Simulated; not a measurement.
{"formula": "RbNaSiS3", "space_group": "P-1", "property": "effective masses", "method": {"name": "r²SCAN+rVV10 without spin–orbit coupling or phonons, as the bare bands' conductivity masses, averaged over each edge's carriers at 300 K", "program": "The DFT code and BoltzTraP2 26.3.1", "known_error": "We have no test on bands as narrow as its holes', whose masses depend strongly on the functional, and whose real carriers often hop as small polarons, while in our tests the electrons' masses of 12 semiconductors were 8% off HSE06's."}, "notes": ["A carrier's mass is the harmonic mean over directions.", "The distance to the next band is the least at one k-point, among the states within 0.1 eV of the edge.", "Coordinates of k are in the reciprocal axes of the conventional cell.", "The remaining notes are on the crystal's structure and ground state.", "The gap in r²SCAN+rVV10 is typically 20 to 30% too narrow, by our tests."], "structure": {"cell": {"a": 6.681, "b": 7.021, "c": 7.487, "alpha": 79.95, "beta": 74.74, "gamma": 65.15}, "sites": [["Rb", "2i", 0.196, 0.4355, 0.1903], ["Na", "2i", 0.4326, 0.7908, 0.3885], ["Si", "2i", 0.1385, 0.9342, 0.8097], ["S", "2i", 0.1775, 0.1501, 0.592], ["S", "2i", 0.2207, 0.9824, 0.0615], ["S", "2i", 0.3013, 0.6206, 0.7483]], "relaxed_in": "r²SCAN+rVV10", "starting_structure": "a calculated one from the Open Quantum Materials Database"}, "values": {"electron_mass_mₑ": 1.4, "electron_masses_by_direction_mₑ": {"at 16° from [1−1−1]": 0.8, "at 15° from a": 1.7, "at 24° from the normal to the ac plane": 3.4}, "electron_density_of_states_mass_mₑ": 2.5, "effective_density_of_conduction_states_at_300_K_per_cm3": 9.7e+19, "conduction_bottom_at": "near k = (0.2, −0.38, 0.06)", "distance_to_the_next_conduction_band_eV": 0.67, "hole_mass_mₑ": 6.6, "hole_masses_by_direction_mₑ": {"at 20° from [10−1]": 4.2, "at 19° from the normal to the ac plane": 7.2, "at 15° from [101]": 12}, "hole_density_of_states_mass_mₑ": 6.9, "effective_density_of_valence_states_at_300_K_per_cm3": 4.5e+20, "valence_top_at": "zone-boundary point k = (0.5, 0.5, 0)", "distance_to_the_next_valence_band_eV": 0.01}, "ground_state": {"method": "r²SCAN+rVV10", "program": "dft", "energy_above_hull_meV_per_atom": 10, "magnetic_order": "none"}, "run_times": {"this_property": ["r²SCAN+rVV10 single point with band energies, 5 runs (12 atoms, 36 k-points): from 6 s (bands at 92 k-points) to 32 s (bands at 320 k-points) on 16 vCPUs, summing to 80 s.", "r²SCAN+rVV10 single point with band energies (12 atoms, 36 k-points, bands at 1 k-point): 12 s on 4 vCPUs (Intel Xeon).", "BoltzTraP2, band interpolation and Boltzmann transport (12 atoms, 6 bands, 612 irreducible k-points): 8 s on 4 vCPUs (AMD EPYC).", "Together these used 23 vCPU-minutes."]}}